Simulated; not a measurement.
{"formula": "Cd2BeO3", "space_group": "Cmc2_1", "property": "lattice thermal conductivity", "of": {"temperature_K": 300}, "method": {"name": "the phonons' Boltzmann equation with three-phonon, four-phonon and isotope scattering, and wave-like tunnelling between branches, on forces from r²SCAN", "program": "The DFT code, phono3py 4.13 and FourPhonon 1.3, with our own scripts for the force constants", "known_error": "In our test of r²SCAN near 300 K on 44 crystals that are bonded in three dimensions, it lay typically 13% above single crystals' measured values and 50% above polycrystals', and one in ten was off by a factor of 2."}, "notes": ["The crystal is taken as perfectly ordered, and any mixing of its elements on one kind of site, as in a solid solution, would usually lower the conductivity, and greatly if their masses differ widely.", "The conductivity is a mean over directions, for the perfect lattice as it is at 0 K, whether or not that survives to this temperature.", "The force constants were fitted to the forces in 118 randomly displaced supercells, with Born charges found by perturbation theory with r²SCAN.", "The strongest bonds set the cubic forces' share, which says little of a loosely held atom.", "The carriers' medians are weighted by the heat that each mode carries, and that of the free path needn't be the product of the other two. These medians follow whichever modes still carry the heat, so more scattering can raise them.", "Branches are counted from the lowest at each wavevector.", "The phonons' mesh has 810 wavevectors, and a listed mode's share of the heat is that of all its equivalent wavevectors together. The modes nearest Γ also stand for the longer waves that the mesh misses, so their shares, and those of the lowest frequencies, depend on the mesh.", "Tunnelling between branches is in the conductivity, and is left out of the shares of the heat and of the medians.", "The grains' walls are taken to scatter every phonon. The values by axis within one grain have the bulk crystal's tunnelling.", "Wavevectors q are in the reciprocal axes of the conventional cell.", "The remaining notes are on the crystal's structure and ground state.", "The gap of an oxide of Zn, Cd, In or tetravalent Sn in r²SCAN is often half the real one."], "structure": {"cell": {"a": 10.066, "b": 5.78, "c": 4.972}, "sites": [["Cd", "8b", 0.1554, 0.186, 0], ["Be", "4a", 0, 0.3484, 0.4795], ["O", "4a", 0, 0.4127, 0.1562], ["O", "8b", 0.1367, 0.1936, 0.5453]], "relaxed_in": "r²SCAN", "starting_structure": "a calculated one from the Alexandria database"}, "values": {"conductivity_W_per_m_K": 5.7, "conductivity_by_axis_W_per_m_K": {"a": 5.0, "b": 5.8, "c": 6.4}, "isotopically_pure_conductivity_W_per_m_K": 5.8, "conductivity_in_100_nm_grains_W_per_m_K": 3.4, "conductivity_by_axis_within_one_100_nm_grain_W_per_m_K": {"a": 2.8, "b": 3.1, "c": 4.3}, "frequency_below_which_heat_is_carried_in_100_nm_grains_cm-1": {"50%": 61, "90%": 327}, "percent_of_heat_by_the_lowest_three_branches_in_100_nm_grains": 59, "lattice_thermal_diffusivity_mm2_per_s": 2.2, "isochoric_heat_capacity_MJ_per_m3_K": 2.59, "heat_carriers": {"median_free_path_nm": 74, "median_speed_km_per_s": 2.4, "median_lifetime_ps": 22, "percent_of_heat_capacity_that_carries_half_the_heat": 0.42}, "frequency_below_which_heat_is_carried_cm-1": {"50%": 47, "90%": 140}, "percent_of_heat_by_frequency_cm-1": {"0 to 50": 55, "50 to 100": 30, "100 to 150": 6, "150 to 200": 1, "200 to 250": 0, "250 to 300": 1, "300 to 350": 1, "350 to 400": 1, "over 400": 4}, "percent_of_heat_by_branch": {"1": 22, "2": 26, "3": 28, "4": 4, "5": 3, "6": 2, "7 to 36": 15}, "modes_that_carry_the_most_heat": [{"branch": 3, "at": "q = (0, 1/9, 0)", "equivalent_wavevectors": 2, "frequency_cm-1": 35, "speed_km_per_s": 5.3, "lifetime_ps": 62, "percent_of_heat": 3.8}, {"branch": 2, "at": "q = (0, 1/9, 0)", "equivalent_wavevectors": 2, "frequency_cm-1": 19, "speed_km_per_s": 2.9, "lifetime_ps": 210, "percent_of_heat": 3.8}, {"branch": 3, "at": "q = (1/5, 0, 0)", "equivalent_wavevectors": 2, "frequency_cm-1": 37, "speed_km_per_s": 5.4, "lifetime_ps": 55, "percent_of_heat": 3.8}, {"branch": 3, "at": "q = (1/5, 1/9, 0)", "equivalent_wavevectors": 4, "frequency_cm-1": 48, "speed_km_per_s": 4.9, "lifetime_ps": 31, "percent_of_heat": 3.0}, {"branch": 2, "at": "q = (0, 0, 1/9)", "equivalent_wavevectors": 2, "frequency_cm-1": 21, "speed_km_per_s": 2.7, "lifetime_ps": 140, "percent_of_heat": 2.9}, {"branch": 3, "at": "q = (1/5, 1/9, 1/9)", "equivalent_wavevectors": 8, "frequency_cm-1": 61, "speed_km_per_s": 4.5, "lifetime_ps": 19, "percent_of_heat": 2.9}, {"branch": 3, "at": "q = (1/5, 0, 1/9)", "equivalent_wavevectors": 4, "frequency_cm-1": 51, "speed_km_per_s": 4.8, "lifetime_ps": 29, "percent_of_heat": 2.8}, {"branch": 3, "at": "q = (0, 1/9, 1/9)", "equivalent_wavevectors": 4, "frequency_cm-1": 52, "speed_km_per_s": 4.8, "lifetime_ps": 28, "percent_of_heat": 2.7}], "heat_capacity_weighted_anharmonic_linewidth_percent_of_frequency": 2.5, "cubic_forces_at_classical_thermal_displacements_percent_of_harmonic": 19, "four_phonon_percent_of_heat_carrying_phonons_scattering": 13, "tunnelling_percent_of_conductivity": 5}, "ground_state": {"method": "r²SCAN", "program": "dft", "energy_above_hull_meV_per_atom": 82, "magnetic_order": "none"}, "notes_on_the_results": {"notes": ["The conductivity would be 18% higher without four-phonon scattering, and 1% lower in the relaxation-time approximation.", "Our own correction for the longest sound waves, which phono3py's mesh samples poorly, gives 16% of the conductivity.", "Tunnelling isn't calculated again for the mean values without four-phonon scattering, with one isotope of each element and in grains, but is held at 0.30 W/(m K).", "By the fitted force constants, the lowest optical mode at Γ is 77 cm⁻¹, with 91% of its kinetic energy on Cd; and the lowest mode of the waves that double the cell, at q = (0, 0, 1/2), is 31 cm⁻¹, with 87% of its kinetic energy on Cd and 13% on O. Under 40 cm⁻¹ the fit can be off by tens of cm⁻¹, and can hide a weak instability.", "A separate calculation of its harmonic spectrum, by frozen waves, found no imaginary mode at its own wavevectors."]}, "run_times": {"this_property": ["Drawing of randomly displaced supercells: 2 s on 4 vCPUs (Intel Xeon).", "r²SCAN single point, 96 runs: from 8 s (36 atoms, 24 k-points) to 26 s (60 atoms, 18 k-points) on 16 vCPUs (AMD EPYC), summing to 24 min.", "r²SCAN single point, 26 runs (36 atoms): from 18 s to 30 s (both of those: 18 k-points) on 4 vCPUs (AMD EPYC), summing to 11 min.", "r²SCAN DFPT permittivity and Born charges with their ground state (12 atoms, 160 k-points, further k-points of its own for the field's response): 65 s on 16 vCPUs (AMD EPYC).", "phono3py and FourPhonon, phonon Boltzmann transport with three-phonon scattering and randomly sampled four-phonon processes, after a fit of force constants to given forces (12 atoms, 810 three-phonon q-points): 5.8 min on 16 vCPUs (AMD EPYC).", "Together these used 9.0 vCPU-hours."]}}